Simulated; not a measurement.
{"formula": "SrCaHf2O6", "space_group": "Imm2", "property": "second-order optical susceptibility", "method": {"name": "r²SCAN perturbation theory to third order, for the electrons at low frequency with the ions held", "program": "The DFT code, with our own scripts for the figures over directions", "known_error": "In our tests on 17 crystals with gaps over 1.5 eV in r²SCAN, a main entry was typically 15% from the one measured with infrared light and at worst 3 times it, in NaNO₂, and small entries were far rougher."}, "notes": ["The response has local fields but no excitons, and keeps r²SCAN's own gap, which is about 4.7 eV on its k-mesh, though a mesh can miss the band edges.", "d is half of χ⁽²⁾, in Voigt's notation with x, y and z along a, b and c. Symmetry, and Kleinman's at low frequency, gives the entries that aren't listed, and all change sign in the inverted crystal.", "A powder's d is Kurtz and Perry's root mean square over orientations, which ignores phase matching. The largest d is a size, without its sign.", "Miller's ratio is the powder's d over the cube of the mean linear susceptibility.", "The values leave out spin–orbit coupling.", "The remaining notes are on the crystal's structure and ground state.", "The gap in r²SCAN is typically 20 to 30% too narrow, by our tests."], "values": {"powder_d_pm_per_V": 0.64, "largest_d_with_pump_and_harmonic_polarised_alike_pm_per_V": 1.31, "light_polarised_for_that_d": "along c", "d_pm_per_V": {"d33": -1.31, "d31": 0.63, "d32": 0.41}, "refractive_indices_for_light_polarised": {"along a": 2.015, "along b": 2.018, "along c": 2.025}, "miller_ratio_pm_per_V": 0.022}, "structure": {"cell": {"a": 5.761, "b": 8.043, "c": 5.729}, "sites": [["Sr", "2a", 0, 0, 0], ["Ca", "2b", 0, 0.5, 0.0335], ["Hf", "4d", 0, 0.2501, 0.5109], ["O", "2a", 0, 0, 0.4262], ["O", "2b", 0, 0.5, 0.618], ["O", "8e", 0.2414, 0.303, 0.2502]], "relaxed_in": "r²SCAN", "starting_structure": "a calculated one, made by putting other elements into a structure from the Materials Project or the Crystallography Open Database and relaxing it with the learned potential PET-OMat"}, "ground_state": {"method": "r²SCAN", "program": "dft", "energy_above_hull_meV_per_atom": 20, "magnetic_order": "none"}, "run_times": {"this_property": ["r²SCAN DFPT Raman tensors and χ⁽²⁾ with their ground state (10 atoms, 3×3×3 k-mesh, 5×5×5 k-mesh for the density and further k-points of its own for the field's response): 2.2 min on 16 vCPUs (AMD EPYC)."]}}